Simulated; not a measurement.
{"formula": "ZnSiP", "space_group": "Cm", "property": "orbital make-up of the electronic states", "method": {"name": "r²SCAN+rVV10, with Löwdin's projections of the states", "program": "our DFT code", "known_error": "In our tests on 61 crystals, our DFT code and VASP agreed within 0.05 eV on a centre and 1 point on a share nine times in ten, but another choice of orbitals often changes a share by 10 to 60% of itself, and typically moves a centre by 0.1 eV, or by 0.3 for an early metal's d and 0.7 for a metal's p."}, "notes": ["Our DFT code projects the states on free atoms' orbitals, made orthogonal by Löwdin's method, and our own script averages over energy, so counts and shares are approximate.", "A shell's centre is the mean energy of the middle 80% of its filled states, over all its element's atoms, and its marks are the means around their 10% and 90% points. Its count includes its share of the bonds, so a formally empty shell has one too.", "In our tests against measurement (in arXiv:1505.05245 and arXiv:2007.11150), r²SCAN put the d states of Zn and Cd 1.6 to 3.2 eV too high.", "Energies are from the Fermi level, and states are counted down to −17 eV. A shell may have gaps between its marks, so its centre is a mean and needn't be a level. Weight in a distant band can pull a mark far out, and the centre too.", "Densities of states are of both spins, and are converged to about 5%, except beside narrow peaks and in dips. Those at the Fermi level are averaged over about 0.1 eV, so beside a steep edge they take in its tail.", "The rest of the states lies in shells that aren't named, such as most elements' outer s, or in no orbital, as between the atoms. Most metals' empty p shells aren't projected on, so their neighbours' counts and shares take in part of that weight."], "structure": {"cell": {"a": 6.799, "b": 3.974, "c": 8.455, "beta": 98.24}, "sites": [["Zn", "2a", 0, 0, 0], ["Zn", "2a", 0.4531, 0, 0.7326], ["Si", "2a", 0.0398, 0, 0.4138], ["Si", "2a", 0.6897, 0, 0.322], ["P", "2a", 0.1095, 0, 0.6837], ["P", "2a", 0.6739, 0, 0.0504]], "relaxed_in": "r²SCAN+rVV10", "starting_structure": "a calculated one from the Alexandria database"}, "values": {"filled_shells": {"Zn 3d": {"electrons_per_atom": 10.0, "centre_eV": -7.87, "lower_mark_eV": -8.2, "upper_mark_eV": -7.3}, "Si 3p": {"electrons_per_atom": 2.7, "centre_eV": -4.78, "lower_mark_eV": null, "upper_mark_eV": -2.1}, "P 3p": {"electrons_per_atom": 4.4, "centre_eV": -3.84, "lower_mark_eV": -7.6, "upper_mark_eV": -1.6}}, "states_at_the_fermi_level_per_eV_per_atom": 0.03, "mean_states_per_eV_per_atom_in_ranges_from_the_fermi_level": {"−1.5 to 0 eV": 0.13, "−0.3 to 0 eV": 0.033, "0 to 0.3 eV": 0.037, "0 to 1.5 eV": 0.24}, "shares_at_the_fermi_level_percent": {"P 3p": 30, "Si 3p": 29, "Zn 3d": 2, "the rest": 39}, "states_at_the_fermi_level_per_eV_per_atom_of_its_element": {"Zn 3d": 0.002, "Si 3p": 0.027, "P 3p": 0.027}}, "ground_state": {"method": "r²SCAN+rVV10", "program": "our DFT code", "energy_above_hull_meV_per_atom": 96, "magnetic_order": "none"}, "notes_on_the_results": {"notes": ["Part of Si 3p lies far down, among the s bands, which pull its lower mark down to −10.2 eV, so that isn't given as a value.", "Within 1.5 eV of the Fermi level the density of states, per eV and atom and averaged over about 0.1 eV, is highest (0.45) at +1.30 eV. Within 1.5 eV of the Fermi level it is lowest (0.022) at −0.05 eV."]}, "run_times": {"this_property": ["Our DFT code, r²SCAN+rVV10 single point with density of states (6 atoms, 500 k-points, 2,888-point k-mesh for the density of states): 25 s on 16 vCPUs (AMD EPYC)."]}}